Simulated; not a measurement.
{"formula": "Ba2RhCu", "space_group": "P6_3/mmc", "property": "Bader charges", "method": {"name": "r²SCAN+rVV10, with Bader's analysis of the density", "program": "our DFT code", "known_error": "In our tests on over 100 crystals, our DFT code's and VASP's mean charges of an element differed by 0.01 e in the median, and by about 0.3 e at most, in perchlorates, where our DFT code's match a calculation with all the electrons."}, "notes": ["A Bader charge is not an oxidation state: in a salt it's usually smaller, and in an alloy it also counts how the atoms share the space.", "Our own script averages the atoms' charges, and gives any maximum of the density on a bond between two like atoms of a non-metal or metalloid to those atoms.", "Electrons between the atoms, as in an electride, count as an atom's unless the density has a maximum there."], "values": {"mean_charges_e": {"Ba": 0.81, "Rh": -1.16, "Cu": -0.45}, "mean_basin_volumes_Å3": {"Ba": 45.0, "Rh": 28.0, "Cu": 19.7}}, "structure": {"cell": {"a": 4.37, "c": 16.66}, "sites": [["Ba", "4f", "1/3", "2/3", 0.6284], ["Rh", "2c", "1/3", "2/3", 0.25], ["Cu", "2b", 0, 0, 0.25]], "relaxed_in": "r²SCAN+rVV10", "starting_structure": "a calculated one from the Open Quantum Materials Database"}, "ground_state": {"method": "r²SCAN+rVV10", "program": "our DFT code", "energy_above_hull_meV_per_atom": 0, "magnetic_order": "none"}, "run_times": {"this_property": ["Our DFT code, r²SCAN+rVV10 single point with Bader charges (8 atoms, 363 k-points): 35 s on 4 vCPUs (AMD EPYC)."]}}